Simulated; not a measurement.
{"formula": "C11H11F3O4", "space_group": "C2", "property": "orbital make-up of the electronic states", "method": {"name": "r²SCAN+rVV10, with Löwdin's projections of the states", "program": "our DFT code", "known_error": "In our tests on 61 crystals, our DFT code and VASP agreed within 0.05 eV on a centre and 1 point on a share nine times in ten, but another choice of orbitals often changes a share by 10 to 60% of itself, and typically moves a centre by 0.1 eV, or by 0.3 for an early metal's d and 0.7 for a metal's p."}, "notes": ["Our DFT code projects the states on free atoms' orbitals, made orthogonal by Löwdin's method, and our own script averages over energy, so counts and shares are approximate.", "A shell's centre is the mean energy of the middle 80% of its filled states, over all its element's atoms, and its marks are the means around their 10% and 90% points. Its count includes its share of the bonds, so a formally empty shell has one too.", "What a shell has below the lowest energy that is counted, as in the 2s bands of N, O and F, is left out, so its count can be short.", "Energies are from the valence-band top, and states are counted down to −12 eV. A shell may have gaps between its marks, so its centre is a mean and needn't be a level. Weight in a distant band can pull a mark far out, and the centre too.", "The shares of the highest filled and the lowest empty state are means over any states that are degenerate with them. Those within 0.3 eV can differ, since a flatter band nearby can outweigh that state.", "The rest of the states lies in shells that aren't named, such as most elements' outer s, or in no orbital, as between the atoms.", "The remaining notes are on the crystal's structure and ground state.", "In a crystal of molecules, the gap in r²SCAN+rVV10 was typically 35 to 45% narrower than by G₀W₀ in our tests."], "values": {"filled_shells": {"C 2p": {"electrons_per_atom": 2.5, "centre_eV": -5.41, "lower_mark_eV": -9.5, "upper_mark_eV": -1.0}, "H 1s": {"electrons_per_atom": 0.6, "centre_eV": -5.86, "lower_mark_eV": -9.8, "upper_mark_eV": -2.3}, "O 2p": {"electrons_per_atom": 4.6, "centre_eV": -4.23, "lower_mark_eV": -8.7, "upper_mark_eV": -1.1}, "F 2p": {"electrons_per_atom": 5.2, "centre_eV": -5.87, "lower_mark_eV": -9.1, "upper_mark_eV": -3.1}}, "shares_within_0.3_eV_of_the_valence_band_top_percent": {"C 2p": 69, "F 2p": 16, "O 2p": 10, "H 1s": 2, "the rest": 2}, "shares_within_0.3_eV_of_the_conduction_band_bottom_percent": {"C 2p": 89, "F 2p": 2, "H 1s": 1, "O 2p": 1, "the rest": 7}, "shares_of_the_highest_filled_state_percent": {"C 2p": 73, "F 2p": 16, "O 2p": 8, "H 1s": 2, "the rest": 2}, "shares_of_the_lowest_empty_state_percent": {"C 2p": 89, "F 2p": 2, "H 1s": 1, "O 2p": 1, "the rest": 7}}, "structure": {"cell": {"a": 13.151, "b": 4.75, "c": 16.198, "beta": 98.05}, "sites": [["C", "4c", 0.0359, 0, 0.3907], ["C", "4c", 0.054, 0.8067, 0.3305], ["C", "4c", 0.1163, 0.2333, 0.8325], ["C", "4c", 0.1174, 0.1668, 0.4244], ["C", "4c", 0.1409, 0.7443, 0.1471], ["C", "4c", 0.1485, 0.7718, 0.3029], ["C", "4c", 0.1603, 0.5827, 0.2304], ["C", "4c", 0.1999, 0.0117, 0.844], ["C", "4c", 0.207, 0.5814, 0.0928], ["C", "4c", 0.2132, 0.138, 0.3986], ["C", "4c", 0.2292, 0.9419, 0.339], ["H", "4c", 0.0077, 0.5785, 0.1033], ["H", "4c", 0.0391, 0.0194, 0.5897], ["H", "4c", 0.0216, 0.0922, 0.906], ["H", "4c", 0.0614, 0.1769, 0.7779], ["H", "4c", 0.1071, 0.4037, 0.2287], ["H", "4c", 0.1264, 0.3386, 0.007], ["H", "4c", 0.1484, 0.4383, 0.8204], ["H", "4c", 0.1668, 0.8116, 0.8606], ["H", "4c", 0.1704, 0.9583, 0.1562], ["H", "4c", 0.1952, 0.4238, 0.6796], ["H", "4c", 0.2263, 0.7071, 0.0406], ["O", "4c", 0.0369, 0.7683, 0.1131], ["O", "4c", 0.0647, 0.2616, 0.9042], ["O", "4c", 0.1578, 0.3258, 0.0651], ["O", "4c", 0.2369, -0.0199, 0.7648], ["F", "4c", 0.0259, 0.6452, 0.7033], ["F", "4c", 0.1054, 0.3564, 0.4833], ["F", "4c", 0.2103, 0.8062, 0.5678]], "relaxed_in": "r²SCAN+rVV10", "starting_structure": "a measured one from the Crystallography Open Database"}, "ground_state": {"method": "r²SCAN+rVV10", "program": "our DFT code", "energy_above_hull_meV_per_atom": 300, "magnetic_order": "none"}, "notes_on_the_results": {"notes": ["The remaining notes are on the crystal's structure and ground state.", "Its volume ends 6% smaller than in the measured structure from which it began. The calculation leaves out thermal and zero-point expansion."]}, "run_times": {"this_property": ["Our DFT code, r²SCAN+rVV10 single point with density of states (58 atoms, 108 k-points, 676-point k-mesh for the density of states): 5.8 min on 16 vCPUs (AMD EPYC)."]}}